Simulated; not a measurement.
{"formula": "Cr5Si3", "space_group": "I4/mcm", "property": "the formation energy and the cohesive energy", "method": {"name": "the RPA on formation and cohesion, starting from the crystal as relaxed in r²SCAN", "program": "VASP 6.6.1", "as_run": ["VASP calculated the energy by the RPA, with exact exchange, on r²SCAN's orbitals, for the structure that r²SCAN relaxed, and moved no atom."], "by_quantity": ["formation energy, cohesive energy: RPA"], "in_general": "Exact exchange plus correlation in the random-phase approximation (RPA), on r²SCAN's orbitals, for the relaxed crystal, its elements and most free atoms, without vibrations. It takes metals and magnets. In our tests it missed 41 measured formation enthalpies by 0.05 eV per atom on average, and r²SCAN by 0.07. Twelve light insulators' cohesive energies were 0.1 to 0.4 eV per atom below the measurements in Goldzak et al. (2022). VASP gives the exchange and correlation energies. In a second check, our DFT code repeats them for the crystal and most elements, but no free atom. Our own scripts combine and extrapolate runs with several cutoffs, k-meshes, boxes and frozen cores.", "caveats": ["In our two tests on magnetic alloys the RPA was no surer than r²SCAN: both came within 0.02 eV per atom of CoPt's measured formation enthalpy, and bound FePt about 0.1 too strongly.", "The error is judged from the changes with the k-mesh and from tests against a second program. The cohesive energy's error also has an allowance for the free atoms, which is largest, and partly a guess, for an open d shell. Both errors leave out the RPA's own error.", "The RPA's orbitals, r²SCAN's and not PBEsol's, were chosen here partly because they matched measured energies and volumes slightly better, in tests that may have included this crystal."]}, "notes": ["VASP calculated the energy by the RPA, with exact exchange, on r²SCAN's orbitals, for the structure that r²SCAN relaxed, and moved no atom.", "In our two tests on magnetic alloys the RPA was no surer than r²SCAN: both came within 0.02 eV per atom of CoPt's measured formation enthalpy, and bound FePt about 0.1 too strongly.", "Each code has its own such shift, which cancels in a formation energy as far as the atoms keep their elements' moments.", "The exact exchange has a correction for the frozen outer core of Si, from separate runs with and without those shells in the valence.", "The error is judged from the changes with the k-mesh and from tests against a second program. The cohesive energy's error also has an allowance for the free atoms, which is largest, and partly a guess, for an open d shell. Both errors leave out the RPA's own error. The calculations went as far as 32 k-points for Cr₅Si₃, with reduced cutoffs on the finest mesh."], "structure": {"cell": {"a": 9.172, "c": 4.637}, "sites": [["Cr", "4b", 0, 0.5, 0.25], ["Cr", "16k", 0.078, 0.2262, 0], ["Si", "4a", 0, 0, 0.25], ["Si", "8h", 0.1647, 0.6647, 0]], "relaxed_in": "r²SCAN", "starting_structure": "a measured one from the Crystallography Open Database"}, "values": {"formation_energy_by_the_RPA_in_eV_per_atom": -0.21, "cohesive_energy_by_the_RPA_in_eV_per_atom": 4.15}, "notes_on_the_results": {"notes": ["Formation energy by the RPA: −0.21 ± 0.05 eV per atom, from antiferromagnetic bcc Cr (space group Im-3m) and Si (space group Fd-3m), whose energies were found beforehand. r²SCAN makes the moments of metallic Cr too large, so the magnetic part of its energy is the RPA's on PBEsol's orbitals, which in VASP lowers the metal's energy by 0.10 eV for each Cr atom. Solid Si is as r²SCAN+rVV10 relaxed it, and Cr as PBE did.", "r²SCAN itself gives a formation energy of −0.190 eV per atom.", "Cohesive energy by the RPA: 4.15 ± 0.08 eV per atom, from free atoms, without zero-point motion. For comparison, it gives 3.62 for antiferromagnetic bcc Cr and 4.46 for Si, in eV per atom.", "r²SCAN itself gives a cohesive energy of 4.12 eV per atom. On the same structure as the RPA, exact exchange alone gives −3.0 eV per atom, so that without correlation the crystal wouldn't be bound.", "Cr₅Si₃ was run with spin, in the magnetic order that it was relaxed in, and r²SCAN's orbitals give it up to 2.3 μB on an atom.", "The energy of Cr₅Si₃ is lowered by an estimated 0.04 eV per atom, in step with its pure elements' when their magnetism is taken from PBEsol's orbitals, which give truer moments."], "on_the_method": {"uncertainty_of_the_calculation": {"formation energy": "0.05 eV per atom", "cohesive energy": "0.08 eV per atom"}}}, "run_times": {"this_calculation": ["Choice of k-meshes, 2 runs: 1 s each on 4 vCPUs (AMD EPYC).", "VASP, r²SCAN ground state, 2 runs (16 atoms, spin-polarised): 2.0 min (4 k-points) and 47 min (864 k-points) on 16 vCPUs.", "VASP, RPA@r²SCAN total energy with its ground state (16 atoms, 4 k-points, 460 eV cutoff, all bands, 307 eV response cutoff, spin-polarised): 1.7 h on 32 vCPUs (AMD EPYC).", "VASP, EXX@r²SCAN energy with its ground state, 2 runs (16 atoms, 4 k-points, spin-polarised): 3.8 to 5.6 min each on 16 vCPUs (AMD EPYC).", "VASP, RPA@r²SCAN total energy at reduced cutoffs with its ground state, 3 runs (16 atoms, 380 eV cutoff, bands to 220 eV, 150 eV response cutoff, spin-polarised): from 8.5 min (4 k-points) to 3.7 h (32 k-points) on 32 vCPUs, summing to 4.6 h.", "Together these used 217 vCPU-hours."]}}